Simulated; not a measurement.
{"formula": "Sc4Mg5Ag", "space_group": "P4/mmm", "property": "magnetic ground state among collinear orders", "method": {"name": "r²SCAN", "program": "dft", "known_error": "On metals with no moment on V to Ni or in an f shell in our tests, it told rightly whether a magnet has a net moment or is an antiferromagnet in 4 of 7, gave moments to 7 of 18 that have no magnetic order, and made weak magnets' moments several times too large. Its competing phases and elements may have used any of our builds. Put on one zero, their energies agreed within 0.13 meV per atom in nine of ten, but about one magnetic run in fifty ended in another state."}, "notes": ["The moments are spins alone, and a site's is that within a sphere whose radius is about 0.4 of its atom's shortest bond.", "A label such as Sc1 counts that element's sites, in the structure's order."], "caution": "Some of these results are doubtful; see the notes after them.", "structure": {"cell": {"a": 3.491, "c": 18.216}, "sites": [["Sc", "2g", 0, 0, 0.1047], ["Sc", "2g", 0, 0, 0.3074], ["Mg", "1c", 0.5, 0.5, 0], ["Mg", "2h", 0.5, 0.5, 0.2066], ["Mg", "2h", 0.5, 0.5, 0.4162], ["Ag", "1b", 0, 0, 0.5]], "relaxed_in": "r²SCAN", "starting_structure": "a calculated one from the Alexandria database"}, "values": {"magnetic_order": "antiferromagnetic", "kind_of_order_is_decided_in_this_method": false, "net_moment_μB_per_formula_unit": 0.0, "site_moments_μB": {"Sc1": [0.22, -0.22], "Sc2": [0.26, -0.26]}, "list_of_orders": [{"order": "spins opposed in none of the Sc2–Sc2 pairs at 3.49 Å, all of the Sc1–Sc2 pairs at 3.69 Å, none of the Sc2–Sc2 pairs at 6.98 Å and all at 7.02 Å (0.2 μB on only 3/4 of the Sc)", "energy_meV_per_magnetic_atom": -4.1}, {"order": "the ground state's order (spins opposed in none of the Sc2–Sc2 pairs at 3.49 Å, all of the Sc1–Sc2 pairs at 3.69 Å, none of the Sc2–Sc2 pairs at 6.98 Å and all at 7.02 Å)", "energy_meV_per_magnetic_atom": -3.2}, {"order": "spins opposed in none of the Sc2–Sc2 pairs at 3.49 Å, all of the Sc1–Sc2 pairs at 3.69 Å, none of the Sc2–Sc2 pairs at 6.98 Å and none at 7.02 Å", "energy_meV_per_magnetic_atom": -3.1}, {"order": "parallel spins (0.2 μB on only half of the Sc)", "energy_meV_per_magnetic_atom": 0}]}, "ground_state": {"method": "r²SCAN", "program": "dft", "energy_above_hull_meV_per_atom": 21}, "notes_on_the_results": {"notes": ["By their coarse meshes of k-points, the list's energies can be several meV off.", "The magnetic order is undecided, since the lowest states are too close to rank with confidence. One of them has a net moment of 0.4 μB per formula unit, and the values are for another. Spins are parallel out to 3.49 Å, and opposed in all of the Sc1–Sc2 pairs at 3.69 Å and in none of the Sc1–Sc1 pairs at 3.82 Å. DFT often gives a metal weak moments that the real one lacks, so this one's may not be real.", "This is the lowest state found from 13 collinear starts. The list's distances and energies, per Sc, are from rougher runs with fewer k-points, on the structure relaxed from parallel spins. With the full k-points, and relaxed only where that promised a gain, this state lies 4.3 meV per Sc below parallel spins. Relaxing this order promised next to no gain, so its structure is the one to which the parallel start relaxed. The order that is lowest in the list ends 0.6 meV per Sc above this one. The list leaves out further states, from +0.4 up."]}}